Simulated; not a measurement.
{"formula": "Pd2SnSb", "space_group": "P-6m2", "property": "Mössbauer parameters", "of": {"nucleus": "121Sb"}, "method": {"name": "r²SCAN", "program": "dft", "known_error": "In our tests its isomer shifts missed 16 measured ones by 0.5 mm/s on average, and its quadrupole couplings missed 83 measured ones of various elements, three of them Sb's, by 10% in the median."}, "notes": ["The parameters are for atoms at rest. Velocities are for the γ ray of 37.13 keV. The coupling is eQVzz, for the ground level's tabulated quadrupole moment Q of −543 mb (Stone, IAEA, INDC(NDS)-0833, 2021).", "The isomer shift is against InSb, from the density at the nucleus by a straight line that is fitted to the measured shifts of 16 sites. In our tests that line put InSb itself at +0.47 mm/s, and not at zero. How well it ranks similar crystals hasn't been tested.", "Spin–orbit coupling is left out, which can move the gradients at and beside Sn and Sb. In our tests it moved some heavy elements' by next to nothing, and Bi's in Bi₂Se₃ by over half."], "caution": "Some of these results are doubtful; see the notes after them.", "structure": {"cell": {"a": 4.063, "c": 5.679}, "sites": [["Pd", "2g", 0, 0, 0.25], ["Sn", "1c", "1/3", "2/3", 0], ["Sb", "1f", "2/3", "1/3", 0.5]], "relaxed_in": "r²SCAN", "starting_structure": "a calculated one, made by putting other elements into a structure from the Materials Project or the Crystallography Open Database and relaxing it with the learned potential PET-OMat"}, "values": {"sites": {"Sb": {"isomer_shift_mm_per_s": -0.17, "quadrupole_coupling_mm_per_s": -0.59, "Vzz_1e21_V_per_m2": 1.34, "asymmetry": 0, "Vzz_axis": "along c"}}}, "ground_state": {"method": "r²SCAN", "program": "dft", "energy_above_hull_meV_per_atom": 0, "magnetic_order": "none"}, "notes_on_the_results": {"notes": ["At Sb, a coarser mesh of k-points changes the quadrupole coupling by 0.03 mm/s.", "By Löwdin's projections, Sb's valence shell holds 1.67 s and 3.31 p electrons, of which the p orbital along the axis of Vzz holds 1.10 electrons, and the two across it 1.10 each on average. These counts move charge from anions to cations, so they compare only between sites with like neighbours, and to about 0.03 electron. In our tests an imbalance of under 0.2 electron followed the gradient poorly. In a few test crystals an s electron was worth about −19 mm/s of shift, and a p electron +1."]}, "run_times": {"this_property": ["r²SCAN single point with electric field gradients (4 atoms, 15,680 k-points): 20 s on 16 vCPUs (AMD EPYC).", "r²SCAN single point with electric field gradients (4 atoms, 6,000 k-points): 23 s on 4 vCPUs (AMD EPYC).", "r²SCAN single point (4 atoms, 3,072 k-points): 43 s on 4 vCPUs (AMD EPYC).", "Together these used 9.7 vCPU-minutes."]}}